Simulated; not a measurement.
{"formula": "Zn2CoO4", "space_group": "P4_122", "property": "magnetic ground state among collinear orders", "method": {"name": "r²SCAN+U (U = 2.3 eV on Co)", "program": "dft", "known_error": "On oxides and halides with a U in our tests, it told rightly whether a magnet has a net moment or is an antiferromagnet in 158 of 184, missed measured ordered moments by 0.3 μB on average, and gave an order to 10 of 11 that really have none. Its competing phases and elements may have used any of our builds. Put on one zero, their energies agreed within 0.13 meV per atom in nine of ten, but about one magnetic run in fifty ended in another state."}, "notes": ["The moments are spins alone, and a site's is that within a sphere whose radius is about 0.4 of its atom's shortest bond.", "A label such as O2 counts that element's sites, in the structure's order.", "In our tests on oxides, the gap in r²SCAN with a U missed measured ones by 0.5 eV on average, and was about as often too wide as too narrow."], "caution": "Some of these results are doubtful; see the notes after them.", "values": {"magnetic_order": "antiferromagnetic", "kind_of_order_is_decided_in_this_method": true, "net_moment_μB_per_formula_unit": 0.0, "site_moments_μB": {"Co": [1.0, -1.0], "O2": [0.05, -0.05]}, "list_of_orders": [{"order": "the ground state's order (spins opposed in all of the Co–Co pairs at 2.87 Å and 2/3 at 5.09 Å)", "energy_meV_per_magnetic_atom": -2.4}, {"order": "spins opposed in all of the Co–Co pairs at 2.87 Å and 1/3 at 5.09 Å", "energy_meV_per_magnetic_atom": -0.5}, {"order": "parallel spins", "energy_meV_per_magnetic_atom": 0}, {"order": "spins opposed in half of the Co–Co pairs at 2.87 Å and half at 5.09 Å", "energy_meV_per_magnetic_atom": 0.0}]}, "structure": {"cell": {"a": 5.862, "c": 8.211}, "sites": [["Zn", "4a", 0, 0.25, 0], ["Zn", "4c", 0.2505, 0.2505, 0.375], ["Co", "4b", 0.5, 0.2574, 0], ["O", "8d", 0.033, 0.2735, 0.7498], ["O", "8d", 0.2718, 0.4824, 0.9813]], "relaxed_in": "r²SCAN+U (U = 2.3 eV on Co)", "starting_structure": "a calculated one from the Alexandria database"}, "ground_state": {"method": "r²SCAN+U", "program": "dft", "energy_above_hull_meV_per_atom": 79}, "notes_on_the_results": {"notes": ["By their coarse meshes of k-points, the list's energies can be several meV off.", "Spins are opposed in all of the Co–Co pairs at 2.87 Å. The spins form alternating (001) layers, 2.1 Å apart.", "This is the lowest state found from 14 collinear starts. The list's distances and energies, per Co, are from rougher runs with fewer k-points, on the structure relaxed from parallel spins. With the full k-points, and relaxed only where that promised a gain, this state lies 2.4 meV per Co below parallel spins. Relaxing this order promised next to no gain, so its structure is the one to which the parallel start relaxed. The list leaves out further states, from +0.3 up.", "The electrons with a U may settle in several states, and this is the lowest that a search found in this cell. A run that starts from free atoms' orbitals, with high parallel spins, ends instead in a metal with moments of 2.5 μB. That lies 108 meV per atom above the lowest state that a search of the orbitals finds, with both on a starting guess that a learned potential had relaxed and DFT hadn't."]}}